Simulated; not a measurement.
{"material": "amorphous Zn₄₁In₃₈Sn₂₁ oxide", "family": "amorphous oxide semiconductors", "design": {"base": "Zn", "second": "Sn", "second_percent": 21, "third": "In", "third_percent": 38, "fourth": null, "fourth_percent": 0}, "nominal_atomic_percent": {"In": 15.83, "O": 58.33, "Sn": 8.75, "Zn": 17.08}, "method": "One cell of this glass, which learned potentials quenched from the melt and DFT then relaxed. One cell's values scatter about the glass's. Springs kept the hot anions from pairing. So fast a quench leaves more disorder than a real glass has, and the composition may really crystallise or unmix. VASP then calculated the cells in r²SCAN+rVV10 at one k-point, without spin. A cell counts as relaxed if no force is over 0.15 eV/Å. A learned potential proposes how the ions follow a strain or a field, and directions in which it slides are pinned. That can leave one cell's modulus a fifth too high. The moduli are Voigt's averages, an upper bound. Neighbours are counted within 1.32 times the cation's usual distance to its three nearest anions, and their means are over the cations. The mean bond length averages each kind of bond's median. The formation energy is from the elements' crystals and molecules, whose runs had their own cutoff and k-meshes, with no correction. The electrons' responses are plain r²SCAN's. The spectrum is of independent electrons on a finer mesh, with the empty bands raised by HSE06's shift. Tauc's line is fitted where α is 30,000 to 200,000 per cm, and no gap is given where it ends well below the cells' lowest transitions. The index is at 633 nm, from ε∞ in a finite field, with that spectrum's dispersion.", "check_against_measurements": {"summary": "Against measurements on dense films and bulk glasses of oxides and oxynitrides, this method's mean error, and its root-mean-square error in a change, were: density 1% low and 5% (45 cases); Young's modulus 18% low and 21% (29 cases); index 1% high and 3% (34 cases); dielectric constant κ 3% low and 37% (76 cases); Tauc gap 13% low and 23% (31 cases, and 1 with no value). Over amorphous materials of all sorts, they were 1% high and 2% for 50 bond lengths, and 1% high and 13% for 53 coordination numbers. No formation energy or thermal conductivity was compared.", "properties": {"density": {"bar": "met", "least_change_taken_as_resolved": "12%"}, "Young's modulus": {"bar": "missed, with an error in a change of 21% (23% among films), against a bar of 11% and 64% for predicting no change", "least_change_taken_as_resolved": "26%"}, "refractive index": {"bar": "missed, with an error in a change of 4.1% among films, against a bar of 3.5% and 19% for predicting no change", "least_change_taken_as_resolved": "7%"}, "dielectric constant κ": {"bar": "missed, with an error in a change of 37% (45% among films), against a bar of 15% and 90% for predicting no change", "least_change_taken_as_resolved": "57%"}, "mean bond length": {"bar": "missed, with an error in a change of 2.7% among films, against a bar of 2% and 22% for predicting no change", "least_change_taken_as_resolved": "4%"}, "mean coordination number": {"bar": "missed, with an error in a change of 13% (15% among films), against a bar of 10% and 69% for predicting no change", "least_change_taken_as_resolved": "17%"}}}, "atoms_in_the_cell": {"In": 16, "O": 57, "Sn": 8, "Zn": 17}, "density_g_per_cm3": 6.581, "youngs_modulus_gpa": 122.958, "mean_coordination": 5.268, "mean_bond_length_angstrom": 2.09, "formation_energy_ev_per_atom": -1.711, "bulk_modulus_gpa": 127.53, "shear_modulus_gpa": 45.904, "failures": [], "structure_from_the_learned_potential": {"cubic_cell_side_angstrom": 10.682, "positions_angstrom": {"In": [[1.361, 1.609, 3.231], [10.095, 6.982, 8.346], [3.009, 5.964, 9.303], [0.031, 4.943, 3.582], [3.016, 6.894, 4.209], [9.222, 9.392, 10.275], [9.971, 1.553, 5.429], [7.436, 3.431, 3.767], [10.331, 8.885, 3.463], [8.126, 3.711, 8.351], [6.679, 7.171, 8.838], [5.077, 3.182, 9.418], [6.369, 0.373, 9.058], [4.59, 8.495, 6.693], [6.244, 1.476, 6.184], [1.896, 9.292, 8.914]], "O": [[2.738, 3.258, 3.105], [2.283, 7.658, 10.292], [1.373, 5.117, 10.625], [3.12, 3.304, 5.901], [4.195, 1.496, 8.261], [5.525, 2.552, 2.855], [3.44, 2.676, 0.158], [6.603, 7.704, 6.262], [8.436, 0.429, 9.387], [3.131, 0.456, 2.513], [6.931, 4.705, 2.096], [4.472, 5.44, 3.535], [6.797, 7.299, 2.864], [4.434, 1.186, 5.152], [6.971, 5.42, 7.573], [1.36, 8.446, 4.649], [4.644, 7.927, 1.502], [6.323, 10.228, 7.074], [1.247, 5.458, 8.043], [4.595, 7.571, 8.673], [6.885, 6.817, 0.285], [2.958, 9.938, 7.089], [7.828, 1.534, 4.754], [0.311, 10.383, 9.713], [0.921, 8.187, 7.512], [8.291, 2.065, 2.103], [10.564, 2.952, 4.029], [8.377, 8.342, 8.57], [1.86, 5.839, 2.394], [1.03, 2.484, 1.345], [4.451, 8.62, 4.544], [1.484, 0.904, 5.3], [9.921, 2.736, 9.78], [4.078, 5.174, 0.533], [1.384, 5.629, 5.026], [3.779, 6.436, 6.188], [3.163, 10.28, 10.305], [6.63, 2.319, 8.017], [5.796, 1.531, 0.062], [6.167, 10.267, 2.763], [9.955, 10.54, 6.771], [4.118, 4.587, 8.27], [9.493, 2.585, 7.169], [10.183, 0.312, 3.454], [1.467, 1.648, 8.127], [6.97, 4.022, 10.139], [9.642, 4.749, 1.57], [8.31, 9.343, 4.418], [8.45, 9.527, 1.548], [9.27, 5.27, 9.116], [10.056, 7.456, 10.465], [9.383, 7.253, 6.306], [0.938, 8.828, 1.765], [6.135, 9.301, 10.201], [5.957, 3.674, 5.426], [10.088, 6.943, 2.799], [8.56, 5.067, 4.458]], "Sn": [[6.552, 8.741, 1.402], [10.137, 1.143, 8.508], [2.433, 4.046, 1.278], [4.326, 3.406, 4.248], [0.804, 6.927, 1.041], [5.399, 5.994, 1.793], [8.11, 0.274, 3.092], [2.952, 1.387, 6.664]], "Zn": [[0.324, 4.203, 9.203], [2.303, 9.933, 1.29], [8.339, 6.107, 2.73], [6.896, 2.851, 1.001], [4.368, 10.395, 3.82], [8.335, 5.373, 0.197], [1.103, 9.746, 6.119], [7.866, 6.128, 5.952], [2.354, 4.899, 6.592], [0.52, 7.097, 5.839], [6.515, 8.372, 4.448], [9.858, 2.844, 1.075], [4.235, 8.576, 10.366], [8.297, 9.128, 6.641], [5.213, 5.175, 6.721], [2.674, 1.404, 9.64], [4.476, 1.494, 1.494]]}}, "structure_relaxed_by_dft": {"cubic_cell_side_angstrom": 10.667, "positions_angstrom": {"In": [[1.359, 1.6, 3.216], [10.076, 6.97, 8.334], [3.012, 5.964, 9.288], [0.028, 4.936, 3.583], [3.019, 6.89, 4.195], [9.213, 9.371, 10.268], [9.957, 1.549, 5.418], [7.44, 3.426, 3.757], [10.306, 8.873, 3.454], [8.114, 3.699, 8.356], [6.667, 7.149, 8.817], [5.072, 3.177, 9.408], [6.358, 0.365, 9.044], [4.587, 8.493, 6.688], [6.236, 1.478, 6.172], [1.902, 9.283, 8.896]], "O": [[2.73, 3.251, 3.105], [2.267, 7.656, 10.281], [1.377, 5.111, 10.61], [3.132, 3.311, 5.899], [4.188, 1.505, 8.248], [5.525, 2.549, 2.838], [3.447, 2.675, 0.164], [6.589, 7.673, 6.275], [8.426, 0.414, 9.37], [3.119, 0.447, 2.51], [6.931, 4.707, 2.103], [4.461, 5.424, 3.524], [6.784, 7.296, 2.868], [4.427, 1.194, 5.134], [6.964, 5.395, 7.566], [1.366, 8.445, 4.625], [4.627, 7.918, 1.512], [6.285, 10.206, 7.058], [1.242, 5.452, 8.037], [4.578, 7.565, 8.666], [6.874, 6.809, 0.285], [2.962, 9.93, 7.08], [7.815, 1.529, 4.747], [0.316, 10.362, 9.702], [0.919, 8.175, 7.503], [8.281, 2.059, 2.098], [10.547, 2.944, 4.012], [8.362, 8.328, 8.562], [1.869, 5.835, 2.387], [1.034, 2.473, 1.325], [4.447, 8.609, 4.538], [1.484, 0.913, 5.289], [9.888, 2.724, 9.764], [4.08, 5.171, 0.524], [1.387, 5.629, 5.008], [3.775, 6.439, 6.174], [3.168, 10.271, 10.293], [6.63, 2.304, 8.006], [5.797, 1.511, 0.061], [6.145, 10.278, 2.731], [9.939, 10.522, 6.76], [4.128, 4.591, 8.263], [9.466, 2.582, 7.153], [10.166, 0.313, 3.445], [1.459, 1.641, 8.116], [6.946, 4.028, 10.131], [9.639, 4.741, 1.578], [8.284, 9.337, 4.42], [8.442, 9.503, 1.558], [9.256, 5.261, 9.11], [10.022, 7.424, 10.46], [9.37, 7.249, 6.294], [0.903, 8.825, 1.744], [6.133, 9.286, 10.191], [5.962, 3.674, 5.412], [10.073, 6.933, 2.799], [8.564, 5.051, 4.46]], "Sn": [[6.54, 8.729, 1.404], [10.121, 1.135, 8.495], [2.437, 4.039, 1.275], [4.327, 3.4, 4.235], [0.8, 6.917, 1.042], [5.396, 5.985, 1.788], [8.089, 0.274, 3.087], [2.948, 1.395, 6.653]], "Zn": [[0.322, 4.194, 9.21], [2.28, 9.923, 1.281], [8.321, 6.111, 2.744], [6.882, 2.846, 1.0], [4.363, 10.378, 3.812], [8.335, 5.381, 0.211], [1.113, 9.734, 6.102], [7.865, 6.102, 5.944], [2.351, 4.906, 6.581], [0.524, 7.093, 5.826], [6.501, 8.355, 4.46], [9.841, 2.837, 1.076], [4.226, 8.566, 10.356], [8.291, 9.112, 6.629], [5.209, 5.16, 6.695], [2.663, 1.411, 9.636], [4.483, 1.457, 1.489]]}}, "run_times": ["melt and quench on the learned potential PET-MAD-S 1.6 (with VASP's single points, to correct its pressure), 6 runs (98 to 103 atoms): 4,034 to 6,173 s each on 16 vCPUs (AMD EPYC, Intel Xeon).", "r²SCAN+rVV10 relaxation in VASP, 6 runs (98 to 103 atoms): 968 to 5,150 s each on 16 vCPUs (AMD EPYC, Intel Xeon).", "r²SCAN response to a field in VASP, 4 runs (101 to 103 atoms): 2,238 to 3,939 s each on 16 vCPUs (AMD EPYC, Intel Xeon).", "r²SCAN+rVV10 force constants in VASP, 4 runs (101 to 103 atoms): 1,526 to 2,021 s each on 16 vCPUs (AMD EPYC, Intel Xeon).", "r²SCAN+rVV10 elastic constants in VASP, 6 runs (98 to 103 atoms): 2,585 to 3,853 s each on 16 vCPUs (AMD EPYC, Intel Xeon).", "HSE06 levels in VASP, 4 runs (101 to 103 atoms): 226 to 343 s each on 16 vCPUs (AMD EPYC, Intel Xeon).", "r²SCAN optical spectrum in VASP, 4 runs (101 to 103 atoms): 1,156 to 3,044 s each on 16 vCPUs (AMD EPYC, Intel Xeon)."]}